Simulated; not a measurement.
{"formula": "ScNiGa", "space_group": "Pnma", "property": "electric field gradients and quadrupole couplings", "method": {"name": "r²SCAN", "program": "our DFT code", "known_error": "In our tests on 74 crystals, 83 quadrupole couplings of various elements lay typically 10% from the measured ones, and within 25% four times in five, though small ones can be far off."}, "notes": ["The gradients are for atoms at rest. Vzz is the tensor's principal value of largest size. A coupling is the size of eQVzz/h, for the isotope's tabulated quadrupole moment Q (Stone, IAEA, INDC(NDS)-0833, 2021).", "The gradient at Ni is less sure than the known error says. In our repeats of gradients over 0.3 × 10²¹ V/m² that passed our other checks, our DFT code's and VASP's sizes differed by over a quarter at 17 of 48 sites of Ni and 12 of 44 of Ir, against 4% of all others."], "caution": "Some of these results are doubtful; see the notes after them.", "structure": {"cell": {"a": 6.308, "b": 4.135, "c": 7.144}, "sites": [["Sc", "4c", 0.0147, 0.25, 0.199], ["Ni", "4c", 0.2769, 0.25, 0.9027], ["Ga", "4c", 0.1794, 0.25, 0.5754]], "relaxed_in": "r²SCAN", "starting_structure": "a calculated one from the Open Quantum Materials Database"}, "values": {"sites": {"Sc": {"Vzz_1e21_V_per_m2": -1.35, "asymmetry": 0.96, "isotope": "45Sc", "quadrupole_coupling_size_MHz": 7.19, "highest_NQR_line_MHz": 1.39}, "Ni": {"Vzz_1e21_V_per_m2": 4.68, "asymmetry": 0.66, "isotope": "61Ni", "quadrupole_coupling_size_MHz": 18.3, "highest_NQR_line_MHz": 9.8}, "Ga": {"Vzz_1e21_V_per_m2": 7.8, "asymmetry": 0.2, "Vzz_axis": "towards a neighbouring Ni", "isotope": "69Ga", "quadrupole_coupling_size_MHz": 32.3, "highest_NQR_line_MHz": 16.2}}}, "ground_state": {"method": "r²SCAN", "program": "our DFT code", "energy_above_hull_meV_per_atom": 0, "magnetic_order": "none"}, "notes_on_the_results": {"notes": ["By Löwdin's projections, Ga's p orbital along the axis of Vzz holds 0.84 electrons, and the two across it 0.98 each on average. These counts move charge from anions to cations, so they compare only between sites with like neighbours, and to about 0.03 electron. So small an imbalance says little about the gradient.", "At Sc and Ni, a coarser mesh of k-points may change the gradient by up to a quarter, or by 0.04 × 10²¹ V/m² where it is small.", "Where the asymmetry is near 1, Vzz's sign and axis say little.", "The remaining notes are on the crystal's structure and ground state.", "Learned potentials relaxed some other structures of this formula and put them higher, and DFT didn't calculate them, so one may still be lower."]}, "run_times": {"this_property": ["Our DFT code, r²SCAN single point with electric field gradients (12 atoms, 1,008 k-points): 20 s on 16 vCPUs (Intel Xeon).", "Our DFT code, r²SCAN single point with electric field gradients (12 atoms, 480 k-points): 54 s on 4 vCPUs (Intel Xeon).", "Our DFT code, r²SCAN single point (12 atoms, 480 k-points): 35 s on 4 vCPUs (AMD EPYC).", "Together these used 11 vCPU-minutes."]}}